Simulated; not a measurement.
{"formula": "V4W5", "space_group": "C2/m", "property": "relaxed structure and formation energy", "method": {"name": "r²SCAN", "program": "our DFT code", "known_error": "On alloys and other crystals with few anions or none in our tests, it missed measured formation enthalpies by 0.05 eV per atom and volumes by 1.5% on average. Its competing phases and elements may have used one too. Put on one zero, their energies agreed within 0.13 meV per atom in nine of ten, but about one magnetic run in fifty ended in another state."}, "notes": ["A learned potential took the relaxation's first steps, and DFT finished it. No distortion of lower symmetry was looked for, except any that an order of spins or orbitals brings, so the crystal may be unstable against one.", "The values with spin–orbit coupling rest on a further run, with no atom moved. All the others leave it out. In our tests on six compounds, our DFT code and VASP differed by 0.01 eV per atom on average in the coupling's effect on the formation energy.", "The hull is built from a list of measured and predicted phases of these elements, in the same method. Most of those were relaxed by a learned potential and then loosely by DFT, which in a few left the potential's cell as it was.", "In our tests the cohesive energies of 22 transition metals missed by 0.4 eV per atom on average, and a compound carries its elements' errors in proportion.", "The states at the Fermi level are averaged over about 0.1 eV.", "A label such as V1 counts that element's sites, in the structure's order.", "The formation energy is relative to bcc V and bcc W.", "Our list of phases has no other structure of this formula, so none was compared."], "values": {"formation_energy_eV_per_atom": -0.09, "energy_above_hull_meV_per_atom": 0, "cohesive_energy_eV_per_atom": 6.59, "band_gap_eV": 0.0, "states_at_fermi_level_per_eV_per_atom": 0.68, "unenhanced_sommerfeld_coefficient_mJ_per_K2_per_mol_of_atoms": 1.61, "density_g_per_cm3": 14.14, "volume_Å3_per_atom": 14.66, "magnetic_order": "none", "formation_energy_with_spin_orbit_eV_per_atom": -0.077, "band_gap_with_spin_orbit_eV": 0.0, "states_at_fermi_level_with_spin_orbit_per_eV_per_atom": 0.67, "dimensions_of_bonding": 3, "is_polar": false, "nearest_neighbours_Å": {"V–W": 2.65}, "neighbours": {"V1": "9 W (6 at 2.65 to 2.67 and 3 at 3.09 to 3.10 Å) and 5 V (2 at 2.67 to 2.70 and 3 at 3.06 to 3.07 Å)", "V2": "9 W (7 at 2.65 to 2.68 and 2 at 3.09 Å) and 5 V (1 at 2.70 and 4 at 3.06 to 3.10 Å)", "W1": "6 V (4 at 2.66 and 2 at 2.67 Å) and 8 W (2 at 2.69, 4 at 3.08 and 2 at 3.09 Å)", "W2": "8 V (6 at 2.65 to 2.67 and 2 at 3.09 Å) and 6 W (2 at 2.68 to 2.69 and 4 at 3.07 to 3.09 Å)", "W3": "7 V (4 at 2.67 to 2.68 and 3 at 3.09 to 3.10 Å) and 7 W (4 at 2.67 to 2.69 and 3 at 3.07 to 3.08 Å)"}, "lowest_mixture_of_other_formulas": [{"formula": "VW", "space_group": "Imma", "share_of_atoms": 0.667, "formation_energy_eV_per_atom": -0.083, "structure_is_from": "OQMD"}, {"formula": "VW2", "space_group": "I4/mmm", "share_of_atoms": 0.333, "formation_energy_eV_per_atom": -0.096, "structure_is_from": "OQMD"}], "energy_above_that_mixture_meV_per_atom": -2}, "structure": {"cell": {"a": 9.308, "b": 4.338, "c": 8.013, "beta": 125.39}, "sites": [["V", "4i", 0.002, 0, 0.335], ["V", "4i", 0.3334, 0, 0.7765], ["W", "2a", 0, 0, 0], ["W", "4i", 0.3334, 0, 0.4454], ["W", "4i", 0.3342, 0, 0.112]], "relaxed_in": "r²SCAN", "before_relaxation": {"source": "a calculated one from the Open Quantum Materials Database", "space_group": "C2/m", "cell": {"a": 9.301, "b": 4.366, "c": 8.035, "beta": 125.35}, "sites": [["V", "4i", 0.0018, 0, 0.3353], ["V", "4i", 0.3331, 0, 0.7766], ["W", "2a", 0, 0, 0], ["W", "4i", 0.333, 0, 0.4455], ["W", "4i", 0.3348, 0, 0.1121]]}}, "notes_on_the_results": {"notes": ["The relaxed crystal is itself among the listed phases, one from OQMD.", "No lower state came from starting with parallel or opposed spins."]}, "run_times": {"relaxation_and_ground_state": ["The learned potential PET-OMat, first guess at the structure, which DFT may not use (9 atoms): 7 s on 4 vCPUs (AMD EPYC).", "Our DFT code, r²SCAN single point, 2 runs (9 atoms): 9 s (256 k-points, light settings) and 11 s (72 k-points, spin-polarised) on 4 vCPUs (AMD EPYC).", "Our DFT code, r²SCAN single point, 9 runs: from 8 s (9 atoms, 256 k-points, spin-polarised, light settings) to 16 s (18 atoms, 128 k-points, spin-polarised, light settings) on 16 vCPUs (AMD EPYC), summing to 97 s.", "Our DFT code, r²SCAN relaxation, 2 runs (9 atoms): 11 s (324 k-points, 6 steps) and 16 s (720 k-points, 5 steps) on 16 vCPUs (AMD EPYC).", "Our DFT code, r²SCAN single point with band energies (9 atoms, 324 k-points, bands at 414 k-points): 12 s on 16 vCPUs (AMD EPYC).", "Our DFT code, r²SCAN single point with density of states (9 atoms, 196 k-points, 1,568-point k-mesh for the density of states): 7 s on 16 vCPUs (AMD EPYC).", "Our DFT code, r²SCAN+SOC single point with density of states (9 atoms, 196 k-points, 1,568-point k-mesh for the density of states): 42 s on 16 vCPUs (AMD EPYC).", "Together these used 51 vCPU-minutes."]}}